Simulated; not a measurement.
{"formula": "Li5I4Br", "space_group": "P3m1", "property": "Bader charges", "method": {"name": "r²SCAN+rVV10, with Bader's analysis of the density", "program": "our DFT code", "known_error": "In our tests on over 100 crystals, our DFT code's and VASP's mean charges of an element differed by 0.01 e in the median, and by about 0.3 e at most, in perchlorates, where our DFT code's match a calculation with all the electrons."}, "notes": ["A Bader charge is not an oxidation state: in a salt it's usually smaller, and in an alloy it also counts how the atoms share the space.", "Our own script averages the atoms' charges, and gives any maximum of the density on a bond between two like atoms of a non-metal or metalloid to those atoms.", "The values leave out spin–orbit coupling.", "The remaining notes are on the crystal's structure and ground state.", "The gap of a halide in r²SCAN+rVV10 is typically 25 to 35% too narrow, by our tests.", "With spin–orbit coupling a gap in r²SCAN+rVV10 is usually too narrow, so it needn't be nearer the real one than the gap without."], "values": {"mean_charges_e": {"Li": 0.89, "I": -0.89, "Br": -0.91}, "mean_basin_volumes_Å3": {"Li": 4.1, "I": 58.2, "Br": 48.8}}, "structure": {"cell": {"a": 4.436, "c": 35.847}, "sites": [["Li", "1a", 0, 0, 0], ["Li", "1a", 0, 0, 0.1897], ["Li", "1a", 0, 0, 0.38], ["Li", "1a", 0, 0, 0.5871], ["Li", "1a", 0, 0, 0.7936], ["Li", "1b", "1/3", "2/3", 0.1036], ["Li", "1b", "1/3", "2/3", 0.2939], ["Li", "1b", "1/3", "2/3", 0.4838], ["Li", "1b", "1/3", "2/3", 0.6903], ["Li", "1b", "1/3", "2/3", 0.8968], ["I", "1a", 0, 0, 0.0769], ["I", "1a", 0, 0, 0.2672], ["I", "1a", 0, 0, 0.4575], ["I", "1a", 0, 0, 0.664], ["I", "1a", 0, 0, 0.8705], ["I", "1b", "1/3", "2/3", 0.5608], ["I", "1b", "1/3", "2/3", 0.7673], ["I", "1b", "1/3", "2/3", 0.9737], ["Br", "1b", "1/3", "2/3", 0.1731], ["Br", "1b", "1/3", "2/3", 0.3634]], "relaxed_in": "r²SCAN+rVV10", "starting_structure": "a calculated one from the Alexandria database"}, "ground_state": {"method": "r²SCAN+rVV10", "program": "our DFT code", "energy_above_hull_meV_per_atom": 10, "magnetic_order": "none"}, "run_times": {"this_property": ["Our DFT code, r²SCAN+rVV10 single point with Bader charges (20 atoms, 144 k-points): 24 s on 16 vCPUs (Intel Xeon)."]}}